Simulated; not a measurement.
{"formula": "Y4Pd2O", "space_group": "I4/mmm", "property": "electric field gradients and quadrupole couplings", "method": {"name": "r²SCAN", "program": "dft", "known_error": "In our tests on 74 crystals, none a known magnet or with a U, 83 quadrupole couplings lay typically 10% from the measured ones, but small ones can be far off, and in four salts with nearly degenerate d orbitals Fe's Mössbauer splittings were mostly 1.6 to 3 times too large."}, "notes": ["The gradients are for atoms at rest. Vzz is the tensor's principal value of largest size. A coupling is the size of eQVzz/h, for the isotope's tabulated quadrupole moment Q (Stone, IAEA, INDC(NDS)-0833, 2021). A site's number counts its element's sites in the structure's order.", "The gradients are those of the magnetic state, whose order, uneven filling of the orbitals or slight distortion can give a site a gradient or an asymmetry that the structure's symmetry forbids. Where it makes a site's atoms differ, the largest is given. An NQR line leaves out the hyperfine field of that order, which would split it."], "caution": "Some of these results are doubtful; see the notes after them.", "structure": {"cell": {"a": 4.66, "c": 14.262}, "sites": [["Y", "4c", 0, 0.5, 0], ["Y", "4e", 0, 0, 0.1836], ["Pd", "4e", 0, 0, 0.3731], ["O", "2a", 0, 0, 0]], "relaxed_in": "r²SCAN", "starting_structure": "a calculated one from the Alexandria database"}, "values": {"sites": {"Y1": {"Vzz_1e21_V_per_m2": -5.73, "asymmetry": 0.06}, "Y2": {"Vzz_1e21_V_per_m2": 1.12, "asymmetry": 0.74}, "Pd": {"Vzz_1e21_V_per_m2": null}, "O": {"Vzz_1e21_V_per_m2": 2.68, "asymmetry": 0.03, "Vzz_axis": "along c", "isotope": "17O", "quadrupole_coupling_size_MHz": 1.66, "highest_NQR_line_MHz": 0.498}}}, "ground_state": {"method": "r²SCAN", "program": "dft", "energy_above_hull_meV_per_atom": 95, "magnetic_order": "antiferromagnetic"}, "notes_on_the_results": {"notes": ["In 10²¹ V/m², Vzz comes out as +15.3 (asymmetry 0.01) at Pd. That isn't given as a value, since it's what is left of large parts that cancel, on which our codes have disagreed.", "By Löwdin's projections, O's p orbital along the axis of Vzz holds 1.64 electrons, and the two across it 1.67 each on average. These counts move charge from anions to cations, so they compare only between sites with like neighbours, and to about 0.03 electron. In our tests an imbalance of under 0.2 electron followed the gradient poorly.", "At Y1 and Y2, a coarser mesh of k-points may change the gradient by up to a quarter, or by 0.04 × 10²¹ V/m² where it is small.", "The remaining notes are on the crystal's structure and ground state.", "Another structure of this formula, one from Alexandria in space group P2_1/m, lies 40 meV per atom below the crystal.", "Each spin is spread over several atoms or lies between them. The spin density's absolute value adds up to 1.43 μB per formula unit, and the moments within atomic spheres, without their signs, to 0.23. The state that counts as parallel spins has a net moment of 0.86 μB per formula unit. DFT often gives a metal weak moments that the real one lacks, so this one's may not be real."]}, "run_times": {"this_property": ["r²SCAN single point with electric field gradients, 2 runs (14 atoms, spin-polarised): 2.3 min (288 k-points) and 3.5 min (640 k-points) on 4 vCPUs (Intel Xeon).", "r²SCAN single point (14 atoms, 288 k-points, spin-polarised): 2.8 min on 4 vCPUs (Intel Xeon).", "Together these used 35 vCPU-minutes."]}}